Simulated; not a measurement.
{"formula": "Ba2Ta2O7", "space_group": "Imma", "property": "Bader charges", "method": {"name": "r²SCAN, with Bader's analysis of the density", "program": "our DFT code", "known_error": "In our tests on over 100 crystals, our DFT code's and VASP's mean charges of an element differed by 0.01 e in the median, and by about 0.3 e at most, in perchlorates, where our DFT code's match a calculation with all the electrons."}, "notes": ["A Bader charge is not an oxidation state: in a salt it's usually smaller, and in an alloy it also counts how the atoms share the space.", "Our own script averages the atoms' charges, and gives any maximum of the density on a bond between two like atoms of a non-metal or metalloid to those atoms.", "The values leave out spin–orbit coupling.", "The remaining notes are on the crystal's structure and ground state.", "In a wide-gap oxide of Ti, V, Nb, Ta, Mo or W, the gap in r²SCAN is typically 0 to 15% below the measured edge of absorption, by our tests.", "With spin–orbit coupling a gap in r²SCAN is usually too narrow, so it needn't be nearer the real one than the gap without."], "structure": {"cell": {"a": 7.647, "b": 10.698, "c": 7.971}, "sites": [["Ba", "4a", 0, 0, 0], ["Ba", "4c", 0.25, 0.25, 0.25], ["Ta", "4b", 0, 0, 0.5], ["Ta", "4d", 0.25, 0.25, 0.75], ["O", "4e", 0, 0.25, 0.8358], ["O", "8h", 0, 0.0906, 0.2901], ["O", "16j", 0.1895, 0.1187, 0.5821]], "relaxed_in": "r²SCAN", "starting_structure": "a calculated one from the Materials Project"}, "values": {"mean_charges_e": {"Ba": 1.6, "Ta": 3.04, "O": -1.32}, "mean_basin_volumes_Å3": {"Ba": 23.0, "Ta": 9.2, "O": 14.1}}, "ground_state": {"method": "r²SCAN", "program": "our DFT code", "energy_above_hull_meV_per_atom": 52, "magnetic_order": "none"}, "notes_on_the_results": {"notes": ["The remaining notes are on the crystal's structure and ground state.", "Another structure of this formula, one from the Materials Project in space group Cmcm, lies 38 meV per atom below the crystal."]}, "run_times": {"this_property": ["Our DFT code, r²SCAN single point with Bader charges (22 atoms, 5×5×5 k-mesh): 31 s on 4 vCPUs (AMD EPYC)."]}}